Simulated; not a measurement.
{"formula": "PtSnSe", "space_group": "Pca2_1", "property": "point defect", "of": {"defect": "O on Se's site"}, "method": {"name": "HSE06 supercell at one k-point, with the atoms held where r²SCAN left them after a search in PBEsol, and corrected for its size", "program": "VASP 6.6.1, with our DFT code for the band gap and the permittivities, and pydefect 0.10.1 for the correction", "known_error": "This sort of defect wasn't checked systematically, but donors' levels deeper than 0.1 eV were 0.3 eV from measured ones on average, and anion vacancies' 0.5 eV."}, "notes": ["Charges from +2 to −2 were calculated, in a supercell of 48 atoms whose images lie 10.9 Å apart. There, at one mean-value k-point, away from Γ, VASP relaxed 17 defect structures with PBEsol, and then, with r²SCAN, the best at each charge that the defect held. A relaxation stops, often at its first step in the second functional, once it is predicted to gain under 4 meV more in the first or 8 meV in the second, and that gain is counted. One that runs out of steps may have up to 50 meV left. The size correction (after Kumagai and Oba) uses a static permittivity of 25 to 29 by axis.", "VASP then ran HSE06 on one of the defect's structures and on the perfect cell, with the atoms held. Those are the states that were stable in r²SCAN or might become so, and the hybrid hasn't tested any other charge. The valence-band top is the perfect cell's highest level, moved by r²SCAN's step from its k-point to the true top, and the gap of 0.6 eV is HSE06's by our DFT code. These values leave out spin–orbit coupling, which hardly changes the ground state's gap.", "An electron that might trap itself beside it wasn't sought. Only the nearest neighbours are listed, so longer bonds may be left out."], "caution": "The crystal's structure or ground state is in some doubt; see the notes after the results.", "structure": {"cell": {"a": 6.319, "b": 6.335, "c": 6.297}, "sites": [["Pt", "4a", 0.0009, 0.2457, 0], ["Sn", "4a", 0.1207, 0.6276, 0.1201], ["Se", "4a", 0.1223, 0.1286, 0.3783]], "relaxed_in": "r²SCAN", "starting_structure": "a calculated one from the Materials Cloud three-dimensional crystals database, as copied in the data set Massive Atomic Diversity"}, "values": {"host_band_gap_eV": 0.64, "stable_charges": [0], "transition_levels": []}, "ground_state": {"method": "r²SCAN", "program": "our DFT code", "energy_above_hull_meV_per_atom": 0, "magnetic_order": "none"}, "notes_on_the_results": {"notes": ["The defect is neutral at every Fermi level, with no level found in the gap. No positive state was found to be stable in the gap. No negative state was found to be stable in the gap.", "Counting from the valence-band top, the study from r²SCAN's energies, in the same gap, has no level in the gap.", "At a charge of 0, it has 1 Sn at 2.07 Å and 2 Pt at 2.41 to 2.57 Å, where Se had 3 Pt at 2.61 Å and 1 Sn at 2.66 Å (of which 1 Pt is now 2.94 Å away), and lies 0.3 Å off the site.", "The remaining notes are on the crystal's structure and ground state.", "In r²SCAN, a gap as narrow as this crystal's is often half the real one, or less."]}, "run_times": {"this_property": ["Our DFT code, r²SCAN single point (12 atoms, 36 k-points): 12 s on 4 vCPUs (AMD EPYC).", "Our DFT code, HSE06 single point with band energies, 2 runs (12 atoms, 54 k-points): 1.8 min (bands at 1 k-point) and 2.9 min (bands at 6 k-points) on 16 vCPUs (AMD EPYC).", "Our DFT code, HSE06 single point (12 atoms, 54 k-points): 75 s on 16 vCPUs (AMD EPYC).", "Our DFT code, r²SCAN single point with band energies (12 atoms, 5×5×5 k-mesh, bands at 4 k-points): 19 s on 4 vCPUs (AMD EPYC).", "Our DFT code, r²SCAN DFPT Γ-point phonons, permittivity and Born charges with their ground state (12 atoms, 150 k-points, 576-point k-mesh for the density and further k-points of its own for the field's response): 5.6 min on 16 vCPUs (AMD EPYC).", "pydefect, finite-size charge corrections, 14 runs: 2 s each on 4 vCPUs (Intel Xeon), summing to 28 s.", "Its runs, timed or not, include those on the perfect crystal, and the semilocal search for the defect's structures."]}}